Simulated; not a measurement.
{"series": "Exchange of hydroxide, oxide or water for C₄H₆O₆, to give V(V) with 1 × L-tartrate, at a net charge of q", "what_changes": "the net charge q, by protons", "about": "These values are gathered from the members' own records, and the series may have further members that aren't given here. A pair of members is compared in the methods that have both. The methods disagree on it if two put it in opposite orders, each by more than any stated margin, and it's otherwise too close to tell if one is within that margin. Signs are counted likewise. A percentage is null where the mean size is within the margin. Agreement between methods doesn't show that they're right.", "quantities": [{"quantity": "log₁₀ K of exchange, with 12 outer waters", "methods_and_checks": ["Single points in def2-TZVPD and SMD water, with any CCSD(T) in a local approximation (DLPNO) and near its basis limit, on B3LYP-D4's structures and vibrations of the lowest forms that a learned potential proposed, at 25 °C. Any CCSD(T) has ωB97M-V's outer waters. All methods share their arrangements, which scatter by about 6 kJ/mol a solute, so small differences between members may be chance. We found too few measured constants of this sort to check it. As a rough guide, this is the check of our binding constants. Against 553 binding constants that were measured, or follow from measured constants, ωB97M-V's values with 12 outer waters were 2.5 powers of ten off on average (50% of their mean size), with a mean error of +1.8.", {"for": ["q = 0", "q = −1"], "about": "The local approximation can err more for a metal's oxo ions than for other species. On seven such reactions it was within 0.04 eV of canonical CCSD(T) for four, and off by 1.0, 2.2 and 2.3 powers of ten for the rest, the last being for HMnO₄'s pKa with no outer waters, which it puts at −2.0 against the canonical −4.3 (about 50% off)."}], "members": [{"member": "q = +1", "note": "[VO₂(H₂O)₄]⁺ + C₄H₆O₆ ⇌ [VO₂(C₄H₆O₆)(H₂O)₃]⁺ + H₂O.", "ωB97M-V": -1.7, "PBE0-D3(BJ)": -1.8, "r²SCAN-D4": -1.9}, {"member": "q = 0", "note": "[VO(OH)₃] + C₄H₆O₆ ⇌ [VO(C₄H₄O₆)(OH)(H₂O)₂]. Its record lists a doubt.", "ωB97M-V": 3.0, "PBE0-D3(BJ)": 1.2, "r²SCAN-D4": 2.3, "CCSD(T)": 5.6}, {"member": "q = −1", "note": "[VO₂(OH)₂]⁻ + C₄H₆O₆ ⇌ [VO₂(C₄H₄O₆)(H₂O)]⁻ + H₂O. Its record lists a doubt.", "ωB97M-V": 4.5, "PBE0-D3(BJ)": 3.3, "r²SCAN-D4": 3.7}]}, {"quantity": "log₁₀ K of exchange, with no outer waters", "methods_and_checks": ["Single points in def2-TZVPD and SMD water, with any CCSD(T) in a local approximation (DLPNO) and near its basis limit, on B3LYP-D4's structures and vibrations of the lowest forms that a learned potential proposed, at 25 °C. Each species' form was chosen by ωB97M-V, allowing for outer waters, and so needn't be its lowest without them, or in another method. We found too few measured constants of this sort to check it. As a rough guide, this is the check of our binding constants. Against 553 binding constants that were measured, or follow from measured constants, ωB97M-V's values with no outer waters were 9.3 powers of ten off on average (185% of their mean size), with a mean error of +9.3.", {"for": ["q = 0", "q = −1"], "about": "The local approximation can err more for a metal's oxo ions than for other species. On seven such reactions it was within 0.04 eV of canonical CCSD(T) for four, and off by 1.0, 2.2 and 2.3 powers of ten for the rest, the last being for HMnO₄'s pKa with no outer waters, which it puts at −2.0 against the canonical −4.3 (about 50% off)."}], "members": [{"member": "q = +1", "note": "[VO₂(H₂O)₄]⁺ + C₄H₆O₆ ⇌ [VO₂(C₄H₆O₆)(H₂O)₃]⁺ + H₂O.", "ωB97M-V": -4.0, "PBE0-D3(BJ)": -3.6, "r²SCAN-D4": -3.8, "LC-ωPBE-D3(BJ)": -4.3}, {"member": "q = 0", "note": "[VO(OH)₃] + C₄H₆O₆ ⇌ [VO(C₄H₄O₆)(OH)(H₂O)₂]. Its record lists a doubt.", "ωB97M-V": -2.2, "PBE0-D3(BJ)": -2.6, "r²SCAN-D4": 0.0, "LC-ωPBE-D3(BJ)": -2.8, "CCSD(T)": 0.4}, {"member": "q = −1", "note": "[VO₂(OH)₂]⁻ + C₄H₆O₆ ⇌ [VO₂(C₄H₄O₆)(H₂O)]⁻ + H₂O. Its record lists a doubt.", "ωB97M-V": 2.2, "PBE0-D3(BJ)": 1.6, "r²SCAN-D4": 2.5, "LC-ωPBE-D3(BJ)": 2.6}]}, {"quantity": "the product's shortest bond from the centre to that ligand, in Å", "methods_and_checks": ["B3LYP-D4 in C-PCM water, with no outer waters. Each species' form was chosen by ωB97M-V, allowing for outer waters, and so needn't be its lowest without them, or in another method."], "members": [{"member": "q = +1", "note": "In [VO₂(C₄H₆O₆)(H₂O)₃]⁺.", "B3LYP-D4": 2.311}, {"member": "q = 0", "note": "In [VO(C₄H₄O₆)(OH)(H₂O)₂].", "B3LYP-D4": 1.806}, {"member": "q = −1", "note": "In [VO₂(C₄H₄O₆)(H₂O)]⁻.", "B3LYP-D4": 1.903}]}]}